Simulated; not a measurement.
{"formula": "Lu5Re2O12", "space_group": "C2/m", "property": "magnetic ground state among collinear orders", "method": {"name": "r²SCAN", "program": "dft", "known_error": "On insulators without a U in our tests, it told rightly whether a magnet has a net moment or is an antiferromagnet in 124 of 135, missed measured ordered moments by 0.4 μB on average, and gave an order to 9 of 22 that really have none. Its competing phases and elements may have used any of our builds. Put on one zero, their energies agreed within 0.13 meV per atom in nine of ten, but about one magnetic run in fifty ended in another state."}, "notes": ["The moments are spins alone, and a site's is that within a sphere whose radius is about 0.4 of its atom's shortest bond.", "A label such as O4 counts that element's sites, in the structure's order.", "The values with spin–orbit coupling rest on a further run, with no atom moved and the spins started along c. All the others leave it out.", "The ground state's band edges weren't searched for again with spin–orbit coupling, so its gap with that may be too wide. The ground state's two gaps alone don't show whether spin–orbit coupling has inverted the bands."], "caution": "Some of these results are doubtful; see the notes after them.", "structure": {"cell": {"a": 12.159, "b": 5.562, "c": 7.366, "beta": 107.9}, "sites": [["Lu", "2a", 0, 0, 0], ["Lu", "4i", 0.3022, 0, 0.1402], ["Lu", "4i", 0.3143, 0, 0.6777], ["Re", "4h", 0, 0.2136, 0.5], ["O", "4i", 0.0028, 0, 0.2919], ["O", "4i", 0.4994, 0, 0.3193], ["O", "8j", 0.1531, 0.2524, 0.0719], ["O", "8j", 0.1669, 0.2543, 0.5873]], "relaxed_in": "r²SCAN", "starting_structure": "a calculated one from the Materials Project"}, "values": {"magnetic_order": "antiferromagnetic", "kind_of_order_is_decided_in_this_method": true, "net_moment_μB_per_formula_unit": 0.0, "site_moments_μB": {"Re": [0.23, -0.23], "O4": [0.05, -0.05]}, "with_spin_orbit": {"sizes_of_spin_moments_μB": {"Re": 0.22}}, "without_it_on_the_same_k_points": {"sizes_of_spin_moments_μB": {"Re": 0.23}}, "list_of_orders": [{"order": "the ground state's order (spins opposed in none of the Re–Re pairs at 2.38 Å, none at 3.19 Å, all at 6.09 Å and none at 7.37 Å)", "energy_meV_per_magnetic_atom": -3.2}, {"order": "spins opposed in none of the Re–Re pairs at 2.38 Å, none at 3.19 Å, all at 6.09 Å and all at 7.37 Å", "energy_meV_per_magnetic_atom": -2.7}, {"order": "spins opposed in none of the Re–Re pairs at 2.38 Å, all at 3.19 Å, half at 6.09 Å and all at 7.37 Å", "energy_meV_per_magnetic_atom": -1.7}, {"order": "spins opposed in none of the Re–Re pairs at 2.38 Å, all at 3.19 Å, half at 6.09 Å and none at 7.37 Å", "energy_meV_per_magnetic_atom": -1.5}, {"order": "parallel spins", "energy_meV_per_magnetic_atom": 0}, {"order": "spins opposed in all of the Re–Re pairs at 2.38 Å, none at 3.19 Å, half at 6.09 Å and none at 7.37 Å (0.4 μB on Re)", "energy_meV_per_magnetic_atom": 18.8}]}, "ground_state": {"method": "r²SCAN", "program": "dft", "energy_above_hull_meV_per_atom": 0}, "notes_on_the_results": {"notes": ["By their coarse meshes of k-points, the list's energies can be several meV off.", "Spins are parallel out to 5.56 Å, and opposed in all of the Re–Re pairs at 6.09 Å and in all at 6.69 Å. The spins form alternating (100) layers, 5.8 Å apart.", "This is the lowest state found from 13 collinear starts. The list's distances and energies, per Re, are from rougher runs with fewer k-points, on the structure relaxed from parallel spins. With the full k-points, and relaxed only where that promised a gain, this state lies 3.3 meV per Re below parallel spins. Relaxing this order promised next to no gain, so its structure is the one to which the parallel start relaxed. The list leaves out further states, from +0.2 up.", "In r²SCAN, a gap as narrow as this crystal's is often half the real one, or less."]}}